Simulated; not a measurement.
{"formula": "NbPt2", "space_group": "Immm", "property": "lattice thermal conductivity", "of": {"temperature_K": 300}, "method": {"name": "the phonons' Boltzmann equation with three-phonon, four-phonon and isotope scattering but none by electrons, and wave-like tunnelling between branches, on forces from r²SCAN", "program": "The DFT code, phono3py 4.13 and FourPhonon 1.3, with our own scripts for the force constants", "known_error": "In our test on six metals, against the lattice's part in published calculations that have the electrons' scattering, three came within 15% and three were about 2 to 4 times too high, and four carbides and nitrides that we checked for their high values were 4 to 9 times too high."}, "notes": ["The conductivity is a mean over directions, for the perfect lattice as it is at 0 K, whether or not that survives to this temperature.", "The force constants were fitted to the forces in 114 randomly displaced supercells, without the long-range forces of Born charges, which need a gap.", "In r²SCAN the crystal has no gap, or one of under 0.1 eV. Heat that electrons carry, which is most of a good metal's, is left out, and so is their scattering of phonons. In our test, InAs, InSb and black phosphorus, whose calculated gaps are under 0.1 eV, came within 13% of their measured conductivities. Cu, TiC and θ-TaN came within 15% of the lattice's part in published calculations that have that scattering, but W was 4 times as high. Al was about 2 to 3.5 times as high as published even without it.", "The strongest bonds set the cubic forces' share, which says little of a loosely held atom.", "The carriers' medians are weighted by the heat that each mode carries, and that of the free path needn't be the product of the other two. These medians follow whichever modes still carry the heat, so more scattering can raise them.", "Branches are counted from the lowest at each wavevector.", "The phonons' mesh has 5,950 wavevectors, and a listed mode's share of the heat is that of all its equivalent wavevectors together. The modes nearest Γ also stand for the longer waves that the mesh misses, so their shares, and those of the lowest frequencies, depend on the mesh.", "Tunnelling between branches is in the conductivity, and is left out of the shares of the heat and of the medians. Tunnelling isn't calculated again for any figure in grains, with one isotope or without four-phonon scattering.", "The grains' walls are taken to scatter every phonon.", "The heat capacity and the diffusivity too are the vibrations' alone.", "The supercells' electrons are smeared by 0.2 eV, which weakens any anomaly that comes from the Fermi surface.", "Wavevectors q are in the reciprocal axes of the conventional cell.", "The values leave out spin–orbit coupling."], "caution": "The crystal's structure or ground state is in some doubt; see the notes after the results.", "structure": {"cell": {"a": 2.808, "b": 3.969, "c": 8.519}, "sites": [["Nb", "2a", 0, 0, 0], ["Pt", "4i", 0, 0, 0.3356]], "relaxed_in": "r²SCAN", "starting_structure": "a measured one from the Crystallography Open Database"}, "values": {"conductivity_W_per_m_K": 9.3, "conductivity_by_axis_W_per_m_K": {"a": 13, "b": 8.1, "c": 6.8}, "isotopically_pure_conductivity_W_per_m_K": 9.3, "conductivity_in_100_nm_grains_W_per_m_K": 6.9, "lattice_thermal_diffusivity_mm2_per_s": 3.7, "isochoric_heat_capacity_MJ_per_m3_K": 2.52, "heat_carriers": {"median_free_path_nm": 15, "median_speed_km_per_s": 2.1, "median_lifetime_ps": 9.7, "percent_of_heat_capacity_that_carries_half_the_heat": 5.5}, "frequency_below_which_heat_is_carried_cm-1": {"50%": 83, "90%": 179}, "percent_of_heat_by_frequency_cm-1": {"0 to 25": 10, "25 to 50": 15, "50 to 75": 18, "75 to 100": 18, "100 to 125": 13, "125 to 150": 11, "150 to 175": 4, "175 to 200": 4, "200 to 225": 5, "over 225": 2}, "percent_of_heat_by_branch": {"1": 20, "2": 18, "3": 28, "4": 11, "5": 6, "6": 4, "7 to 9": 14}, "modes_that_carry_the_most_heat": [{"branch": 3, "at": "q = (0, 1/17, 0)", "equivalent_wavevectors": 2, "frequency_cm-1": 23, "speed_km_per_s": 4.7, "lifetime_ps": 320, "percent_of_heat": 4.1}, {"branch": 3, "at": "q = (0, 0, 1/7)", "equivalent_wavevectors": 2, "frequency_cm-1": 28, "speed_km_per_s": 4.8, "lifetime_ps": 80, "percent_of_heat": 1.3}, {"branch": 3, "at": "q = (1/25, 0, 1/7)", "equivalent_wavevectors": 4, "frequency_cm-1": 33, "speed_km_per_s": 4.4, "lifetime_ps": 61, "percent_of_heat": 1.3}, {"branch": 3, "at": "q = (1/25, 1/17, 1/7)", "equivalent_wavevectors": 8, "frequency_cm-1": 44, "speed_km_per_s": 4.8, "lifetime_ps": 20, "percent_of_heat": 0.9}, {"branch": 1, "at": "q = (1/25, 1/17, 1/7)", "equivalent_wavevectors": 8, "frequency_cm-1": 18, "speed_km_per_s": 2.4, "lifetime_ps": 63, "percent_of_heat": 0.7}, {"branch": 3, "at": "q = (0, 1/17, 1/7)", "equivalent_wavevectors": 4, "frequency_cm-1": 39, "speed_km_per_s": 5.1, "lifetime_ps": 23, "percent_of_heat": 0.6}, {"branch": 3, "at": "q = (1/25, 0, 0)", "equivalent_wavevectors": 2, "frequency_cm-1": 23, "speed_km_per_s": 4.7, "lifetime_ps": 48, "percent_of_heat": 0.6}, {"branch": 3, "at": "q = (1/25, 1/17, 2/7)", "equivalent_wavevectors": 8, "frequency_cm-1": 63, "speed_km_per_s": 4.4, "lifetime_ps": 19, "percent_of_heat": 0.6}], "heat_capacity_weighted_anharmonic_linewidth_percent_of_frequency": 0.86, "cubic_forces_at_classical_thermal_displacements_percent_of_harmonic": 15, "four_phonon_percent_of_heat_carrying_phonons_scattering": 10, "tunnelling_percent_of_conductivity": 1}, "ground_state": {"method": "r²SCAN", "program": "dft", "energy_above_hull_meV_per_atom": 0, "magnetic_order": "none"}, "notes_on_the_results": {"notes": ["The conductivity would be 16% higher without four-phonon scattering, and 5% lower in the relaxation-time approximation.", "Our own correction for the longest sound waves, which phono3py's mesh samples poorly, gives 6% of the conductivity.", "A separate calculation of its harmonic spectrum, by frozen waves, found no imaginary mode at its own wavevectors.", "The remaining notes are on the crystal's structure and ground state.", "Learned potentials relaxed some other structures of this formula and put them higher, and DFT didn't calculate them, so one may still be lower."]}, "run_times": {"this_property": ["Drawing of randomly displaced supercells: 1 s on 4 vCPUs (Intel Xeon).", "r²SCAN single point, 116 runs: from 8 s (18 atoms, 60 k-points) to 79 s (27 atoms, 40 k-points) on 16 vCPUs, summing to 40 min.", "r²SCAN single point, 2 runs (18 atoms, 45 k-points): 16 to 31 s each on 4 vCPUs.", "phono3py and FourPhonon, phonon Boltzmann transport with three-phonon scattering and randomly sampled four-phonon processes, after a fit of force constants to given forces (3 atoms, 5,950 three-phonon q-points): 8.3 min on 16 vCPUs (AMD EPYC).", "Together these used 13 vCPU-hours."]}}